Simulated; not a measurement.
{"film": "amorphous In–Zn oxide (In:Zn = 1:5)", "defect": "one H in an oxygen vacancy", "method": "Plane-wave PAW DFT in VASP 6.6.1, with the potentials In_d, Ga_d_GW, Zn, O and H, at 450 eV, in a periodic amorphous cell of about 72 metal atoms, made self-consistent at the one k-point (¼, ¼, ¼). Each run begins with a rough one in PBEsol, which in a charged cell gives a BRMIX warning, as it starts from neutral atoms. Every run is a single point at a structure that r²SCAN relaxed in our DFT code, in a cell that a learned potential had quenched. A defect's structure is a minimum from a search about one site. It needn't be the lowest there, nor its charge the stable one. The cell has one defect for about 100 O, and a uniform background cancels any charge. Its O are matched to the perfect film's by the least movement, which also names any vacant site, and a distance from the defect is from the nearest of that site and its H. r²SCAN and LAK are meta-GGAs, and HSE06 is a screened hybrid. A shift is a core electron's binding energy, as XPS sees it, less its element's mean in the perfect cell. An initial-state shift has no hole, and is that of the depth of r²SCAN's 1s level, for the metals too. A shift with the hole comes from the cost in total energy of taking an electron from one atom's O 1s, In 3d, Ga 2p or Zn 2p shell and out of the cell, while the valence electrons relax, without spin, and the atoms and the other core electrons are held. That cost less the 1s level's depth is set against its mean over eight O, or two atoms of that metal, drawn at random from the perfect cell, and the difference is added to the initial-state shift. A defect's cell is aligned with the perfect one on the levels of the half of the atoms that lie furthest from the defect. The atoms described are any hydroxyl's O, the nearest metal to any H on metal and, where electrons are trapped, the nearby metal or pair of metals whose spheres gain most s electrons in r²SCAN. Beside an H, those must also match the metals that hold the electrons in our DFT code. If that leaves no O or no metal, the most changed one is added, which is that within 4 Å whose 1s level the defect moves most, up or down. In, Ga and Zn count as bonded to O within 2.65, 2.35 and 2.5 Å, and to H within 2.45, 2.2 and 2.25, and H to O within 1.3.", "film's_making": "The film is modelled by 6 cubic, periodic and stoichiometric cells of 150 atoms, with no surface and no hydrogen of their own. A learned potential cooled each from a melt, at 30 K/ps from 1,900 to 700 K, at no pressure. Most compositions were cooled more slowly, but those like this one then tend to crystallise. 2 more of this film's cells were dropped for beginning to crystallise. r²SCAN relaxed the cells to zero pressure, though a cube keeps a shear stress of about 1 GPa, and aged them: it put a vacancy (neutral, and +2) or a proton at each O, or a hydride beside each metal atom, relaxed, undid that and relaxed again, and kept any form that was over 0.04 eV lower with no O–O or metal–metal bond. A wider search can still find lower ones. A sputtered or ALD film isn't made so, and its structure may differ.", "known_errors": "An initial-state shift can have the wrong sign beside a defect: in our first 450 or so defects, r²SCAN's hole added 0.4 to 1.0 eV at a hydroxyl, and took 0.3 to 1.0 eV from a metal with trapped electrons, 0.2 ± 0.1 from a hydride's metal and 0.1 ± 0.2 from an O beside a vacancy. Beside a charged defect that was alone, with no free carriers, the shifts would be roughly 0.2 eV higher for each positive charge and lower for each negative one, which can be 100% of them, and that isn't added. The few drawn atoms leave the zero of the shifts with a hole unsure by about 0.04 eV, or 8% of a shift of 0.5 eV. In five defects' cells, a cutoff of 600 eV or four k-points moved r²SCAN's shifts by at most 0.01 eV, or 2% of their mean size. Between gases, such shifts were within about 5% of those of PySCF with all electrons, though each metal had only two or three gases. No larger cell was tried, and no second code has repeated a film.", "lab_check": "Against hydroxyls' measured O 1s shifts in eight crystalline hydroxides and oxyhydroxides, r²SCAN's were 14% (0.16 eV) off on average, mostly too small, which passes our bar of 25%. LAK's and HSE06's were 12% off. In amorphous InGaZnO₄, ZnGa₂O₄ and ZnAl₂O₄, seven separations of O 1s from a metal's line, less the same in that metal's own oxide, were 92% (0.23 eV) off in r²SCAN, which misses that bar, though the sources themselves scatter by 0.1 to 0.3 eV. The shifts of metal–metal bonds in GaSe and InSe had the right sign and were 33% too small, but are too few for a test. No shift at a vacancy or a hydride was checked.", "series": "XPS shifts: single H atoms in oxygen vacancies in amorphous In–Zn oxide (In:Zn = 1:5)", "cell": {"name": "cell 1, site 131, from a later search", "atoms_with_no_defect": "In12 Zn60 O78", "side_Å": 12.31, "film's_density_g/cm³": 5.92}, "charge": "−1", "hydrogen_is": "H on metal", "metals_about_the_vacant_site_in_the_perfect_film": "Zn4", "atoms_within_4_Å_of_the_defect_or_described_below,_by_their_numbers_in_this_cell,_xyz_in_Å": "the vacant site: -2.04 1.01 1.37; H 149: 0.00 0.00 0.00; Zn 32: -2.27 1.66 2.81; Zn 58: -2.34 -0.63 1.73; Zn 47: -0.34 1.14 1.30; Zn 26: 1.59 -0.60 0.52; Zn 52: -0.16 -0.64 -2.01; O 119: -1.54 0.74 -1.90; O 132: 1.63 -1.34 -1.55; O 82: 1.21 0.44 2.28; Zn 68: -1.15 2.32 -0.90; O 83: -3.08 3.35 2.39; O 84: 0.13 2.89 0.38; O 76: -0.83 -1.75 2.35; Zn 35: -3.26 -0.27 -1.19; O 139: 3.12 0.45 -0.15; O 128: -2.86 -1.77 0.08; O 130: -4.19 -1.15 2.55; O 144: 1.99 -2.52 0.89; Zn 61: -3.32 4.03 0.57; In 2: 2.52 0.43 -2.20; O 80: -2.30 1.51 4.76; O 113: -2.66 3.43 -1.11; Zn 12: 0.30 -3.18 1.48; O 109: -0.96 -2.35 -2.48; O 85: -4.64 1.11 -1.15; O 97: 0.36 2.99 3.46; Zn 62: -1.84 -3.15 -0.95; O 115: 0.85 0.40 -3.70; In 9: 0.38 -0.78 3.79; O 110: 1.80 2.64 -2.29", "about_this_form": ["A wider search in r²SCAN has since found a lower form at this site and charge.", "The perfect film here is a lower form of the cell, to which the search for this defect led, though the drawn atoms are the first form's.", "Its H is bonded as at charge +1, and metals nearby trap the two further electrons. Except in Ga-rich films with no In, such forms nearly always lie over their site's form at +1 in HSE06, even with the Fermi level at the conduction edge."], "atoms": [{"line": "O 1s of atom 97", "is": "the most changed O within 4 Å", "neighbours_(and_how_many_O_each_metal_has)": "Zn at 1.95 Å (4 O), In at 2.11 Å (6 O), In at 2.14 Å (6 O)", "from_the_defect_Å": 3.74, "in_the_perfect_film": "Zn at 2.00 Å (4 O), Zn at 2.00 Å (4 O), In at 2.17 Å (6 O), In at 2.23 Å (6 O)", "moved_from_there_Å": 0.12, "initial-state_shift_in_r²SCAN_eV": -0.36, "of_which_the_change_from_the_perfect_film_eV": -0.67, "shift_with_the_hole_eV": {"r²SCAN": -0.56, "LAK": -0.53, "HSE06": -0.55}}, {"line": "Zn 2p of atom 47", "is": "a metal with a share of the trapped electrons", "neighbours": "O at 1.96 and 2.02 Å; H at 1.76 Å; nearest metal Zn at 2.51 Å", "from_the_defect_Å": 1.71, "in_the_perfect_film": "O at 1.94, 1.96, 1.98 and 2.00 Å; nearest metal Zn at 2.66 Å", "moved_from_there_Å": 0.86, "s_electrons_gained_in_r²SCAN": 0.06, "initial-state_shift_in_r²SCAN_eV": 1.25, "of_which_the_change_from_the_perfect_film_eV": 0.92, "shift_with_the_hole_eV": {"r²SCAN": 0.43, "LAK": 0.4, "HSE06": 0.43}}, {"line": "Zn 2p of atom 32", "is": "a metal with a share of the trapped electrons", "neighbours": "O at 1.93 and 1.96 Å; nearest metal Zn at 2.51 Å", "from_the_defect_Å": 1.59, "in_the_perfect_film": "O at 1.94, 1.96, 1.97 and 2.11 Å; nearest metal Zn at 2.72 Å", "moved_from_there_Å": 0.78, "s_electrons_gained_in_r²SCAN": 0.12, "initial-state_shift_in_r²SCAN_eV": 1.15, "of_which_the_change_from_the_perfect_film_eV": 0.9, "shift_with_the_hole_eV": {"r²SCAN": 0.47, "LAK": 0.47, "HSE06": 0.48}}], "other_atoms_within_4_Å": {"columns": "the atom (and its neighbours), its distance from the defect in Å, its initial-state shift in r²SCAN, and the change in that from the perfect film, in eV", "rows": ["Zn 58 (3 O, was 4 O) 1.71 0.89 0.77", "Zn 26 (4 O and 1 H, was 4 O) 1.78 0.08 -0.20", "Zn 52 (4 O and 1 H, was 4 O) 2.12 0.33 0.14", "O 119 (Zn4) 2.55 0.35 0.02", "O 132 (InZn3) 2.62 -0.30 -0.44", "O 82 (InZn3) 2.62 -0.10 -0.49", "Zn 68 (3 O, was 4 O) 2.74 0.82 0.69", "O 83 (Zn4) 2.75 0.10 0.20", "O 84 (InZn3) 2.91 0.03 0.13", "O 76 (InZn3) 3.04 -0.05 -0.21", "Zn 35 (4 O) 3.11 -0.11 0.07", "O 139 (InZn3) 3.15 -0.19 -0.10", "O 128 (Zn4) 3.18 0.24 -0.05", "O 130 (Zn4) 3.27 0.09 -0.09", "O 144 (Zn4) 3.33 0.11 -0.10", "Zn 61 (4 O) 3.37 -0.12 0.12", "In 2 (5 O) 3.38 0.07 -0.16", "O 80 (InZn3) 3.44 -0.08 -0.03", "O 113 (Zn4) 3.52 0.11 0.16", "Zn 12 (4 O) 3.52 -0.08 -0.09", "O 109 (Zn4) 3.55 0.11 -0.02", "O 85 (InZn3) 3.62 -0.07 0.04", "Zn 62 (4 O) 3.77 0.30 0.11", "O 115 (In2Zn3) 3.82 0.20 -0.18", "In 9 (5 O) 3.86 0.06 -0.21", "O 110 (In2Zn2) 3.93 0.09 -0.19"]}, "initial-state_shifts_in_r²SCAN_of_the_cell's_77_O": {"mean_change_from_the_perfect_film_of_the_17_within_4_Å_eV": -0.12, "greatest_eV": {"here": 0.98, "at_the_same_sites_in_the_perfect_film": 0.95}, "number_over_+0.8_eV": {"here": 1, "at_the_same_sites_in_the_perfect_film": 1}}, "rough_addition_to_the_shifts_beside_the_defect_if_it_were_alone,_with_no_background_or_free_carriers,_as_a_point_charge_in_the_film's_calculated_static_permittivity_eV": -0.23, "mean_seconds_for_one_hole_on_16_vCPUs,_with_the_last_two_starting_from_r²SCAN's_orbitals": {"the start in PBEsol": 133, "r²SCAN": 223, "LAK": 290, "HSE06": 1619}, "run_times": ["r²SCAN ground state, with core levels and field gradients, in VASP, 2 runs (150 atoms): 345 to 495 s each on 16 vCPUs (AMD EPYC).", "single points with a core hole in r²SCAN, then LAK, then HSE06, in VASP, 3 runs (150 atoms): 2,104 to 2,487 s each on 16 vCPUs (AMD EPYC).", "LAK ground state, with core levels and field gradients, in VASP (150 atoms): 636 s on 16 vCPUs (AMD EPYC).", "HSE06 ground state, with core levels and field gradients, in VASP (150 atoms): 2,028 s on 16 vCPUs (AMD EPYC)."]}